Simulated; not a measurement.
{"formula": "CaMg8Cu4", "space_group": "I4/mmm", "property": "optical response and colour of a metal", "method": {"name": "r²SCAN", "program": "dft", "known_error": "In our tests on 21 metals, its reflectance near 633 nm missed the measured one by 4 percentage points in the median, but by 19 to 28 in copper, TiN and AuAl₂, and in an earlier test by 38 in VN."}, "notes": ["The spectrum is that of independent particles, without local fields or spin–orbit coupling. The free electrons' damping isn't calculated, but taken as 0.1 eV. The transitions between bands are smeared by 0.1 eV, and their lifetimes, which would smooth peaks and dips, are left out.", "A reflectance is a flat surface's at normal incidence, and the colour is that of its mirror reflection in daylight. They and ε are means over polarisations. The film is free-standing and has that mean ε, and the sunlight is AM1.5G. The sphere is far smaller than the wavelength, and a value for a range is a mean over photon energy.", "r²SCAN puts the filled d bands of Cu too high, so any transitions from them begin too low, in a true metal by some tenths of an eV.", "The lowest plasmon is taken as the first energy at which ε₁ rises through zero with an ε₂ under 2, or under 5 if that zero is sharp. The strongest peak of energy loss can lie far higher. Over 8 eV ε₁ often grazes zero, so the plasmon can be many eV wide, and another zero could have counted. Its energy hasn't been tested against measurement."], "structure": {"cell": {"a": 9.516, "c": 5.387}, "sites": [["Ca", "2a", 0, 0, 0], ["Mg", "8i", 0.3416, 0, 0], ["Mg", "8j", 0.2808, 0.5, 0], ["Cu", "8f", 0.25, 0.25, 0.25]], "relaxed_in": "r²SCAN", "starting_structure": "a calculated one from the Alexandria database"}, "values": {"unscreened_plasma_energy_of_free_electrons_eV": 5.29, "polarisation_of_plasmon_and_onset": "none, as they are those of the mean ε", "lowest_plasmon_eV": 11.31, "interband_onset_eV": null, "reflectance_percent": {"450 nm": 68, "550 nm": 75, "633 nm": 79, "650 nm": 80}, "permittivity_at_633_nm": {"ε1": -16, "ε2": 10}, "interband_ε2": {"0.5 eV": 131, "0.75 eV": 66, "1 eV": 41, "1.25 eV": 20, "1.5 eV": 14, "2 eV": 9.5, "3 eV": 6.7, "5 eV": 2.4}, "plasmonic_quality_−ε1/ε2_at_633_nm": 1.6, "colour_CIELAB": {"L*": 89, "a*": 1, "b*": 6, "C*": 6}, "sunlight_absorbed_by_an_opaque_piece_percent": 19, "daylight_through_a_10_nm_film_percent": 34, "width_of_hyperbolic_range_eV": 0.0, "absorption_of_a_small_sphere_in_water_um2_per_um3": {"400 to 700 nm": 20, "700 to 1350 nm": 2.0}, "mean_interband_ε2_from_800_to_2500_nm": 46}, "ground_state": {"method": "r²SCAN", "program": "dft", "energy_above_hull_meV_per_atom": 44, "magnetic_order": "none"}, "notes_on_the_results": {"notes": ["With the transitions between bands, the lowest plasmon lies at 11.31 eV, where the mean ε₁ rises through zero and ε₂, with the free electrons' part, is 0.45.", "The mean ε₂ of the transitions between bands is already over 1 at 0.3 eV, the lowest energy that is looked at, so no onset is given. A clear window, in which it stays under 1 just above the plasmon, is looked for only where the plasmon lies under 5 eV.", "The absorption of a small sphere of it in water has no strong, clear peak between 0.5 and 5 eV, but rises to 226 μm² per μm³ by 5 eV. The sphere's plasmon needs ε₁ near −3.5 and a small ε₂."]}, "run_times": {"this_property": ["r²SCAN single point with independent-particle optics (13 atoms, 256 k-points, 128-point k-mesh for the optics, 162 bands, k·p interpolation between the k-points): 2.0 min on 4 vCPUs (AMD EPYC)."]}}